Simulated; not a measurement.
{"material": "amorphous SiO₂/largely crystalline HfO₂ with an oxide layer of 50% Nb and 50% P", "family": "dipole layers between amorphous silica and largely crystalline hafnia", "design": {"dopant": "P", "codopant": "Nb", "share": 50}, "added_cations_1e14_per_cm2": {"Nb": 3.63, "P": 3.63}, "method": "Learned potentials made this structure. NEP89 quenched the two films, and PET-MAD relaxed them, and then, with every mass set to 25 u, melted the middle of the stack at 5000 K, held it at 3200 K for 4.5 ps, cooled it to 1400 K in 9 ps and then to 100 K, and relaxed it. r²SCAN at 500 eV (PAW, Γ point, dipole correction) then relaxed it for up to 12 steps, towards 0.12 eV/Å. Atoms tagged 0 stayed where the potentials put them, and those tagged 2 moved as one body. The undoped stacks' and crystalline oxides' values were calculated beforehand in the DFT code, with the same PAW files. A threshold shift is the vacuum step of a blank, which is the same stack with a layer of HfO₂, less this stack's. In trials with P alone, no chain of bonds joined the silica to the hafnia in 3 of 16 cells. The shift of such a cell is that of two separate faces with the oxide between them, and not of a bonded gate stack.", "check_against_measurements": "This method missed its check: for six elements, differences between mean shifts were 0.32 V off, where 0.25 was allowed and predicting no change gives 0.44. That supports a large change's direction, and not its size. The other quantities are unchecked. No measured shift was compared for Nb. No measured shift was compared for P.", "limits": "There is no silicon channel, gate metal or fixed charge, and the layer was put at the interface by hand. The potentials have no explicit long-range electrostatics. PET-MAD's energies favour large dipoles more than r²SCAN's do, so it probably exaggerates differences between layers. The slab's free faces can set its gap. The melt's height is fixed by an assumed volume for each oxide, which the added thickness mostly repeats.", "note": "This is one small glass. Its step scatters from glass to glass by 0.6 to 1.2 V, depending on the layer, so only the mean of many is a prediction. A state's shares are as the DFT code divides it among the atoms, and another division would give other shares.", "zero_of_the_shifts": "The blank only adds HfO₂ to HfO₂, which should shift nothing, yet its vacuum step lies 0.26 ± 0.05 V from that of the stack with no layer, for an unknown cause. So the zero of these shifts is unsure by about that much, and those from the blank were mostly more negative than the measured ones.", "threshold_shift_of_all_cells_V": {"mean": -0.368, "standard_error": 0.099, "cells": 125, "mean_from_the_stack_with_no_layer": -0.098}, "r2SCAN": {"vacuum_step_hafnia_less_silica_eV": -1.449, "slab_gap_eV": 3.661, "highest_filled_state_shares": {"O": 0.95, "Si": 0.0, "Hf": 0.05, "P": 0.0, "Nb": 0.0}, "lowest_empty_state_shares": {"O": 0.33, "Si": 0.0, "Hf": 0.03, "P": 0.01, "Nb": 0.63}, "threshold_shift_V": -0.495, "largest_force_left_eV_per_angstrom": 0.098, "dopants": {"Nb": {"effective_coordination_number": 5.09, "oxygen_bond_angstrom": 1.941, "share_of_its_oxygens_on_Si": 0.32, "share_of_its_oxygens_on_Hf": 0.53}, "P": {"effective_coordination_number": 3.94, "oxygen_bond_angstrom": 1.525, "share_of_its_oxygens_on_Si": 0.27, "share_of_its_oxygens_on_Hf": 0.53}}, "Si_O_Si_bridges": 41, "oxygens_on_one_Si": 14, "O_O_bonds": 0}, "structure_from_the_learned_potentials": {"cell_angstrom": [10.5, 10.5, 30.0], "elements": "O O O O O Si Si O Si Si Si Si O O O O O O Si O O O Si O Si Si O Si Si O O O O O O Si O O O O Si O O O O Si Si Si O O O Si Si Si O O O O O O O Si O O O Si O O Si Si O O Hf Hf O Hf Hf O Hf O O O O O Hf O O O O Hf O O Hf Hf Hf Hf Hf O Hf O O Hf Hf O O O O O O O O Hf O O Hf O Hf O O O O O Hf O O Hf O O O O O Hf O O O O Hf O Hf O O O Hf O O O O O O O O O O O P Nb O O Nb O P Nb O P O O P O O O O Nb", "tags": "1110001010101101001111000100110001011100111010110101001111011100011100002121211222111211111221211111222121112222222222212111111221222111211212221111111111111111111111111111", "positions_angstrom": [[7.496, 0.653, 9.742], [1.308, 7.938, 9.69], [8.044, 7.759, 12.094], [3.056, 2.138, 5.293], [9.836, 2.84, 7.586], [6.588, 8.017, 8.542], [6.491, 7.523, 11.663], [6.633, 6.939, 7.338], [2.844, 8.276, 9.358], [5.746, 5.693, 6.85], [5.352, 4.746, 12.779], [9.728, 3.36, 6.031], [9.381, 9.38, 10.443], [2.711, 2.23, 13.944], [7.892, 8.933, 8.388], [1.262, 0.808, 12.217], [4.562, 0.267, 6.46], [6.863, 2.815, 7.526], [4.461, 9.678, 11.633], [6.708, 3.926, 13.261], [5.889, 6.203, 12.351], [6.451, 7.405, 10.036], [1.737, 2.535, 6.126], [1.404, 1.349, 7.203], [3.181, 6.99, 6.706], [0.817, 6.403, 9.894], [0.522, 5.616, 8.535], [4.098, 9.515, 7.327], [9.444, 8.035, 11.341], [1.832, 10.431, 14.728], [2.936, 9.624, 8.478], [5.341, 8.984, 8.216], [10.031, 4.957, 6.156], [7.053, 1.764, 12.004], [1.696, 6.51, 6.305], [0.709, 2.002, 11.254], [3.636, 8.584, 10.736], [9.439, 3.988, 13.889], [3.284, 7.019, 8.34], [5.412, 4.876, 8.212], [2.372, 0.751, 13.41], [0.517, 1.554, 9.713], [4.195, 4.354, 11.697], [1.871, 3.975, 6.895], [1.848, 3.145, 11.201], [6.883, 3.196, 5.931], [9.981, 4.955, 15.034], [2.542, 4.508, 11.707], [3.531, 8.483, 6.204], [9.093, 0.209, 17.149], [0.426, 2.668, 5.171], [2.628, 10.11, 16.097], [5.512, 3.273, 8.326], [0.095, 1.511, 8.158], [9.885, 6.647, 10.63], [5.69, 8.804, 12.228], [1.999, 5.669, 10.708], [2.092, 4.902, 13.182], [6.562, 4.777, 5.801], [3.595, 10.34, 12.82], [5.081, 0.389, 10.759], [8.593, 10.117, 9.195], [9.449, 0.382, 8.06], [4.343, 6.039, 6.126], [8.344, 2.953, 5.323], [6.346, 1.393, 10.6], [5.743, 2.702, 9.824], [9.997, 6.404, 14.155], [0.892, 5.282, 6.996], [4.426, 1.811, 6.084], [4.299, 2.592, 7.507], [5.72, 2.302, 5.236], [7.336, 1.78, 24.399], [0.483, 3.068, 20.596], [2.083, 0.636, 24.819], [0.11, 7.939, 20.704], [3.836, 1.786, 24.399], [5.638, 9.521, 21.127], [9.052, 0.07, 19.132], [2.08, 5.89, 24.827], [0.333, 3.039, 22.82], [9.083, 8.329, 24.768], [3.946, 6.887, 19.32], [1.107, 7.009, 16.713], [3.766, 2.942, 20.734], [5.588, 0.636, 24.822], [6.73, 5.513, 16.015], [4.161, 0.048, 15.876], [0.058, 1.286, 19.714], [7.255, 3.175, 20.627], [3.064, 3.35, 16.828], [0.331, 5.565, 23.012], [3.831, 7.04, 24.396], [1.825, 0.065, 19.408], [9.084, 9.697, 23.29], [2.684, 4.009, 14.852], [7.404, 8.134, 20.693], [5.451, 4.343, 21.195], [0.337, 5.722, 18.118], [8.922, 6.942, 20.962], [9.081, 5.888, 24.829], [0.332, 1.782, 24.4], [5.585, 9.701, 23.294], [2.283, 1.63, 20.644], [5.583, 5.892, 24.826], [2.072, 9.166, 21.057], [7.684, 1.554, 19.558], [2.141, 4.152, 21.217], [7.336, 0.314, 23.001], [5.583, 3.078, 24.774], [9.084, 3.074, 24.782], [2.082, 9.703, 23.29], [2.08, 8.331, 24.762], [0.332, 8.291, 22.809], [7.334, 7.037, 24.399], [0.332, 0.318, 23.004], [9.083, 4.447, 23.307], [7.343, 3.037, 22.82], [5.579, 8.332, 24.768], [1.673, 7.584, 14.324], [3.834, 8.292, 22.81], [9.229, 6.855, 18.385], [8.499, 10.011, 15.504], [3.89, 9.891, 19.319], [5.517, 1.824, 20.822], [5.739, 0.405, 19.398], [1.085, 6.582, 19.71], [7.338, 8.286, 22.812], [3.832, 5.564, 23.013], [3.19, 6.045, 15.648], [3.837, 0.318, 23.006], [5.583, 4.452, 23.304], [2.085, 3.077, 24.774], [5.695, 6.955, 21.123], [9.12, 3.793, 21.128], [3.994, 4.3, 19.025], [0.331, 7.039, 24.396], [6.606, 7.018, 18.714], [3.974, 8.353, 20.659], [9.082, 0.631, 24.82], [9.004, 9.534, 21.115], [7.335, 5.564, 23.012], [2.08, 4.45, 23.303], [3.835, 3.04, 22.817], [5.514, 3.579, 17.21], [5.306, 2.026, 15.22], [7.827, 8.157, 16.221], [6.532, 10.35, 15.099], [8.91, 0.864, 13.989], [6.936, 4.552, 19.217], [7.786, 2.807, 15.265], [0.233, 9.281, 19.173], [4.119, 1.966, 18.668], [9.753, 2.44, 11.831], [2.278, 7.201, 15.789], [6.299, 3.796, 15.355], [0.891, 4.462, 15.618], [0.471, 3.936, 18.854], [5.448, 5.743, 19.685], [1.956, 0.167, 17.408], [4.168, 3.264, 17.843], [8.417, 2.449, 13.216], [9.251, 5.353, 16.438], [0.15, 7.769, 13.999], [4.665, 4.536, 14.267], [7.271, 9.51, 19.154], [5.548, 0.684, 15.907], [2.983, 8.492, 16.196], [10.043, 8.811, 14.878], [6.023, 0.734, 17.347], [0.092, 8.239, 12.534], [7.787, 6.649, 17.195]]}, "structure_after_r2SCAN": {"cell_angstrom": [10.5, 10.5, 30.0], "elements": "O O O O O Si Si O Si Si Si Si O O O O O O Si O O O Si O Si Si O Si Si O O O O O O Si O O O O Si O O O O Si Si Si O O O Si Si Si O O O O O O O Si O O O Si O O Si Si O O Hf Hf O Hf Hf O Hf O O O O O Hf O O O O Hf O O Hf Hf Hf Hf Hf O Hf O O Hf Hf O O O O O O O O Hf O O Hf O Hf O O O O O Hf O O Hf O O O O O Hf O O O O Hf O Hf O O O Hf O O O O O O O O O O O P Nb O O Nb O P Nb O P O O P O O O O Nb", "tags": "1110001010101101001111000100110001011100111010110101001111011100011100002121211222111211111221211111222121112222222222212111111221222111211212221111111111111111111111111111", "positions_angstrom": [[7.403, 0.68, 9.669], [1.211, 8.007, 9.556], [7.932, 7.825, 12.105], [3.056, 2.138, 5.293], [9.836, 2.84, 7.586], [6.588, 8.017, 8.542], [6.382, 7.573, 11.661], [6.633, 6.939, 7.338], [2.783, 8.274, 9.333], [5.746, 5.693, 6.85], [5.152, 4.805, 12.705], [9.728, 3.36, 6.031], [9.285, 9.481, 10.477], [2.523, 2.294, 13.9], [7.892, 8.933, 8.388], [1.102, 0.881, 12.189], [4.562, 0.267, 6.46], [6.863, 2.815, 7.526], [4.333, 9.709, 11.593], [6.46, 3.915, 13.152], [5.75, 6.256, 12.324], [6.406, 7.428, 10.038], [1.737, 2.535, 6.126], [1.404, 1.349, 7.203], [3.181, 6.99, 6.706], [0.692, 6.501, 9.847], [0.522, 5.616, 8.535], [4.098, 9.515, 7.327], [9.318, 8.109, 11.324], [1.695, 10.45, 14.653], [2.936, 9.624, 8.478], [5.341, 8.984, 8.216], [10.031, 4.957, 6.156], [6.904, 1.687, 11.993], [1.696, 6.51, 6.305], [0.553, 2.077, 11.239], [3.51, 8.574, 10.746], [9.155, 4.087, 13.801], [3.284, 7.019, 8.34], [5.412, 4.876, 8.212], [2.224, 0.808, 13.359], [0.474, 1.585, 9.709], [3.992, 4.451, 11.623], [1.871, 3.975, 6.895], [1.63, 3.276, 11.185], [6.883, 3.196, 5.931], [9.73, 5.022, 14.956], [2.348, 4.623, 11.686], [3.531, 8.483, 6.204], [8.82, 0.304, 17.065], [0.426, 2.668, 5.171], [2.448, 10.154, 16.049], [5.512, 3.273, 8.326], [0.095, 1.511, 8.158], [9.738, 6.761, 10.528], [5.566, 8.852, 12.214], [1.847, 5.831, 10.737], [1.907, 5.005, 13.164], [6.562, 4.777, 5.801], [3.464, 10.436, 12.741], [4.973, 0.367, 10.662], [8.54, 10.16, 9.177], [9.449, 0.382, 8.06], [4.343, 6.039, 6.126], [8.344, 2.953, 5.323], [6.244, 1.368, 10.559], [5.69, 2.72, 9.83], [9.809, 6.475, 14.093], [0.892, 5.282, 6.996], [4.426, 1.811, 6.084], [4.299, 2.592, 7.507], [5.72, 2.302, 5.236], [7.008, 1.891, 24.313], [0.162, 3.171, 20.514], [1.755, 0.748, 24.732], [-0.209, 8.078, 20.621], [3.507, 1.898, 24.312], [5.32, 9.634, 21.05], [8.73, 0.187, 19.048], [1.752, 6.001, 24.74], [0.004, 3.151, 22.734], [8.755, 8.441, 24.682], [3.602, 7.006, 19.245], [0.834, 7.025, 16.658], [3.45, 3.067, 20.651], [5.259, 0.747, 24.736], [6.491, 5.544, 15.889], [4.009, -0.022, 15.784], [-0.258, 1.392, 19.626], [6.932, 3.291, 20.543], [2.753, 3.381, 16.777], [0.002, 5.676, 22.926], [3.502, 7.151, 24.31], [1.508, 0.18, 19.307], [8.755, 9.809, 23.203], [2.451, 4.069, 14.811], [7.085, 8.248, 20.616], [5.114, 4.478, 21.102], [-0.011, 5.82, 18.07], [8.604, 7.066, 20.859], [8.752, 5.999, 24.743], [0.004, 1.894, 24.313], [5.256, 9.812, 23.207], [1.976, 1.749, 20.528], [5.254, 6.003, 24.739], [1.741, 9.292, 20.965], [7.361, 1.664, 19.486], [1.819, 4.264, 21.124], [7.007, 0.426, 22.915], [5.254, 3.19, 24.687], [8.756, 3.186, 24.695], [1.754, 9.815, 23.204], [1.751, 8.442, 24.676], [0.004, 8.402, 22.723], [7.005, 7.148, 24.312], [0.004, 0.429, 22.917], [8.754, 4.558, 23.22], [7.014, 3.149, 22.734], [5.251, 8.444, 24.682], [1.504, 7.624, 14.321], [3.505, 8.403, 22.724], [8.87, 6.944, 18.293], [8.308, 10.081, 15.42], [3.581, 10.0, 19.249], [5.202, 1.941, 20.776], [5.434, 0.522, 19.351], [0.746, 6.695, 19.646], [7.009, 8.398, 22.726], [3.504, 5.676, 22.927], [2.973, 6.082, 15.689], [3.508, 0.429, 22.92], [5.255, 4.564, 23.218], [1.756, 3.189, 24.687], [5.387, 7.065, 21.013], [8.794, 3.901, 21.042], [3.666, 4.42, 18.918], [0.003, 7.15, 24.309], [6.234, 7.102, 18.527], [3.645, 8.472, 20.569], [8.753, 0.742, 24.733], [8.688, 9.654, 21.025], [7.007, 5.675, 22.926], [1.752, 4.562, 23.216], [3.506, 3.151, 22.73], [5.203, 3.715, 17.109], [4.995, 2.09, 15.188], [7.565, 8.238, 16.073], [6.366, 10.512, 15.02], [8.817, 0.938, 13.945], [6.61, 4.659, 19.129], [7.526, 2.829, 15.166], [-0.084, 9.396, 19.064], [3.882, 2.083, 18.61], [9.574, 2.496, 11.766], [2.051, 7.236, 15.8], [6.039, 3.825, 15.254], [0.633, 4.487, 15.507], [0.13, 4.029, 18.773], [5.12, 5.862, 19.572], [1.756, 0.296, 17.315], [3.882, 3.366, 17.763], [8.236, 2.478, 13.16], [8.984, 5.436, 16.344], [-0.009, 7.826, 13.967], [4.443, 4.612, 14.187], [6.953, 9.606, 19.074], [5.328, 0.753, 15.852], [2.714, 8.529, 16.262], [9.874, 8.88, 14.826], [5.764, 0.834, 17.294], [-0.012, 8.277, 12.496], [7.475, 6.737, 17.06]]}, "run_times": ["melt and quench of 2 cells with the learned potential PET-MAD, 64 runs (172 atoms): 2,159 to 6,848 s each on 4 vCPUs (AMD EPYC, Intel Xeon).", "r²SCAN relaxation, 127 runs (172 atoms): 137 to 785 s each on 16 vCPUs (AMD EPYC, Intel Xeon).", "HSE06 single point, 4 runs (172 atoms): 536 to 922 s each on 16 vCPUs (AMD EPYC, Intel Xeon)."]}